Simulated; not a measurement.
{"formula": "Sc2Ru5GeSi2", "space_group": "P4/mbm", "property": "relaxed structure and formation energy", "method": {"name": "r²SCAN", "program": "dft", "known_error": "On alloys and other crystals with few anions or none in our tests, it missed measured formation enthalpies by 0.05 eV per atom and volumes by 1.5% on average. Its competing phases and elements may have used any of our builds. Put on one zero, their energies agreed within 0.13 meV per atom in nine of ten, but about one magnetic run in fifty ended in another state."}, "notes": ["A learned potential took the relaxation's first steps, and DFT finished it. No distortion of lower symmetry was looked for, except any that an order of spins or orbitals brings, so the crystal may be unstable against one.", "The hull is built from a list of measured and predicted phases of these elements, in the same method. Most of those were relaxed by a learned potential and then loosely by DFT, which in a few left the potential's cell as it was.", "In our tests the cohesive energies of 22 transition metals missed by 0.4 eV per atom on average, and a compound carries its elements' errors in proportion.", "The states at the Fermi level are averaged over about 0.1 eV.", "A label such as Ru1 counts that element's sites, in the structure's order.", "Our list of phases has no other structure of this formula, so none was compared."], "structure": {"cell": {"a": 9.708, "c": 3.129}, "sites": [["Sc", "4g", 0.1717, 0.6717, 0], ["Ru", "2c", 0, 0.5, 0.5], ["Ru", "8j", 0.0689, 0.2025, 0.5], ["Ge", "2a", 0, 0, 0], ["Si", "4g", 0.3708, 0.8708, 0]], "relaxed_in": "r²SCAN", "before_relaxation": {"source": "a calculated one from the Alexandria database", "space_group": "P4/mbm", "cell": {"a": 9.768, "c": 3.158}, "sites": [["Sc", "4g", 0.1719, 0.6719, 0], ["Ru", "2c", 0, 0.5, 0.5], ["Ru", "8j", 0.0684, 0.2026, 0.5], ["Ge", "2a", 0, 0, 0], ["Si", "4g", 0.3708, 0.8708, 0]]}}, "values": {"formation_energy_eV_per_atom": -0.729, "energy_above_hull_meV_per_atom": 13, "cohesive_energy_eV_per_atom": 6.0, "band_gap_eV": 0.0, "states_at_fermi_level_per_eV_per_atom": 0.43, "unenhanced_sommerfeld_coefficient_mJ_per_K2_per_mol_of_atoms": 1.0, "density_g_per_cm3": 8.15, "volume_Å3_per_atom": 14.74, "magnetic_order": "none", "dimensions_of_bonding": 3, "is_polar": false, "nearest_neighbours_Å": {"Ru–Si": 2.34, "Ru–Ge": 2.6, "Sc–Si": 2.73}, "neighbours": {"Sc": "3 Si (1 at 2.73 and 2 at 2.95 Å), 10 Ru (2 at 2.83, 4 at 2.98 and 4 at 3.06 Å) and 2 Sc at 3.13 Å", "Ru1": "4 Si at 2.37 Å, 4 Sc at 2.83 Å and 6 Ru (4 at 2.96 and 2 at 3.13 Å)", "Ru2": "2 Si at 2.34 Å (84° apart), 2 Ge at 2.60 Å, 6 Ru at 2.94 to 3.14 Å and 4 Sc (2 at 2.98 and 2 at 3.06 Å)", "Ge": "8 Ru at 2.60 Å [cube]", "Si": "6 Ru (4 at 2.34 and 2 at 2.37 Å) and 3 Sc (1 at 2.73 and 2 at 2.95 Å)"}, "shortest_distances_of_other_pairs_Å": {"Ge–Ge": 3.13, "Si–Si": 3.13, "Sc–Ge": 3.6, "Ge–Si": 3.81}, "lowest_mixture_of_other_formulas": [{"formula": "Sc3Ru3Ge2Si", "space_group": "P-62m", "share_of_atoms": 0.45, "formation_energy_eV_per_atom": -0.956, "structure_is_from": "OQMD"}, {"formula": "ScRu4Si3", "space_group": "I4_1/amd", "share_of_atoms": 0.4, "formation_energy_eV_per_atom": -0.778, "structure_is_from": "our own calculations"}, {"formula": "Ru", "share_of_atoms": 0.15}], "energy_above_that_mixture_meV_per_atom": 13}, "notes_on_the_results": {"notes": ["The formation energy is relative to hcp Sc (ferromagnetic in r²SCAN, unlike the real metal; the moments lower that metal by about 40 meV per Sc atom), hcp Ru, diamond Ge and diamond Si.", "The relaxed crystal is itself among the listed phases, one from Alexandria.", "No lower state came from starting with parallel spins."]}, "run_times": {"relaxation_and_ground_state": ["The learned potential PET-MAD, first guess at the structure, which DFT may not use (20 atoms): 23 s on 4 vCPUs (AMD EPYC).", "r²SCAN single point, 2 runs (20 atoms): 13 s (144 k-points, light settings) and 31 s (32 k-points, spin-polarised) on 4 vCPUs (AMD EPYC).", "r²SCAN single point, 3 runs (20 atoms): from 10 s to 15 s (both of those: 144 k-points, spin-polarised, light settings) on 16 vCPUs (AMD EPYC), summing to 37 s.", "r²SCAN relaxation, 2 runs (20 atoms): 12 s (126 k-points, 5 steps) and 18 s (288 k-points, 4 steps) on 16 vCPUs (AMD EPYC).", "r²SCAN single point with band energies (20 atoms, 144 k-points, bands at 108 k-points): 20 s on 16 vCPUs (AMD EPYC).", "Together these used 28 vCPU-minutes."]}}